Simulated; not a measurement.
{"formula": "(NH4)2SrFe(CN)6·2H2O", "space_group": "C2/c", "property": "Seebeck coefficient against doping and temperature", "of": {"carriers": "holes"}, "method": {"name": "Boltzmann equation at a constant relaxation time, on HSE06's bands with spin–orbit coupling, as our own script fitted them to its levels and r²SCAN's", "program": "The DFT code and BoltzTraP2 26.3.1", "known_error": "In our only tests with gaps over 1 eV in r²SCAN, on three oxides and TiCoSb, whose gaps reach 2.2 eV, it fell short of all 14 measured coefficients, typically by a third."}, "notes": ["BoltzTraP2 interpolated the bands from 60 k-points that symmetry leaves distinct, and misses further points near the edges by about 4 meV.", "Each mass is that of one parabolic band with as many holes and the same conductivity or Seebeck coefficient.", "The values without an axis are for grains of all orientations side by side. In so low a symmetry the axes are the conductivity's principal ones, which are found anew at each doping and temperature.", "While one sign of carrier conducts, the coefficient depends on how the relaxation time changes with energy, and not on its length. The second set of values has scattering in proportion to the density of states, which in doped crystals missed measurements by more, nearly always falling short, and sometimes had the wrong sign.", "Doping only moves the Fermi level in the static crystal's bands, which is crude at 10²¹ per cm³. Phonon drag and polarons are left out, and whether the crystal can be so doped or so heated isn't calculated.", "The remaining notes are on the crystal's structure and ground state.", "The gap in r²SCAN+rVV10 is typically 20 to 30% too narrow, by our tests."], "caution": "Some of these results are doubtful; see the notes after them.", "structure": {"cell": {"a": 12.103, "b": 7.413, "c": 15.05, "beta": 106.61}, "sites": [["Sr", "4e", 0, 0.2341, 0.25], ["Fe", "4c", 0.25, 0.25, 0], ["C", "8f", 0.138, 0.0868, 0.935], ["C", "8f", 0.1543, 0.3198, 0.0726], ["C", "8f", 0.1876, 0.4335, 0.9145], ["O", "8f", 0.1913, 0.0635, 0.2538], ["N", "8f", 0.0675, 0.0159, 0.3953], ["N", "8f", 0.0984, 0.3685, 0.1201], ["N", "8f", 0.1107, 0.2423, 0.5738], ["N", "8f", 0.1549, 0.449, 0.3614], ["H", "8f", 0.0594, 0.1545, 0.5976], ["H", "8f", 0.0891, 0.2274, 0.5032], ["H", "8f", 0.0969, 0.3739, 0.5907], ["H", "8f", 0.1959, 0.2077, 0.6021], ["H", "8f", 0.2292, 0.0254, 0.7994], ["H", "8f", 0.237, 0.0644, 0.2104]], "relaxed_in": "r²SCAN+rVV10", "starting_structure": "a measured one from the Crystallography Open Database"}, "values": {"net_doping_per_cm3": [1e+18, 1e+19, 1e+20, 1e+21], "seebeck_coefficient_microvolt_per_K": {"300 K": [724, 526, 330, 143], "600 K": [797, 599, 400, 204], "900 K": [824, 626, 427, 228]}, "seebeck_coefficient_with_scattering_by_density_of_states_microvolt_per_K": {"300 K": [641, 443, 248, 74], "600 K": [746, 548, 350, 159], "900 K": [792, 593, 395, 199]}, "seebeck_coefficient_by_axis_microvolt_per_K": {"best conducting": {"300 K": [727, 529, 331, 139], "600 K": [790, 591, 393, 194], "900 K": [816, 617, 419, 219]}, "second": {"300 K": [738, 540, 344, 164], "600 K": [819, 621, 423, 227], "900 K": [842, 644, 445, 246]}, "third": {"300 K": [697, 499, 302, 115], "600 K": [770, 571, 373, 175], "900 K": [800, 601, 403, 203]}}, "conductivity_over_relaxation_time_1e18_per_ohm_m_s": {"300 K": [0.0016, 0.016, 0.16, 1.2], "600 K": [0.00082, 0.0082, 0.081, 0.72], "900 K": [0.00056, 0.0056, 0.055, 0.51]}, "conductivity_over_relaxation_time_by_axis_1e18_per_ohm_m_s": {"best conducting": {"300 K": [0.0025, 0.025, 0.24, 1.9], "600 K": [0.0012, 0.012, 0.12, 1.1], "900 K": [0.0008, 0.008, 0.079, 0.72]}, "second": {"300 K": [0.0015, 0.015, 0.14, 1.1], "600 K": [0.00087, 0.0087, 0.086, 0.8], "900 K": [0.00065, 0.0065, 0.065, 0.62]}, "third": {"300 K": [0.00093, 0.0092, 0.088, 0.59], "600 K": [0.00037, 0.0037, 0.036, 0.3], "900 K": [0.00022, 0.0022, 0.022, 0.2]}}, "fermi_level_below_the_valence_band_top_eV": {"300 K": [-0.17, -0.11, -0.05, 0.02], "600 K": [-0.4, -0.28, -0.16, -0.03], "900 K": [-0.64, -0.46, -0.28, -0.09]}, "conductivity_mass_in_electron_masses": {"300 K": [17, 17, 18, 23], "600 K": [34, 35, 35, 39], "900 K": [50, 50, 51, 55]}, "seebeck_mass_in_electron_masses": {"300 K": [6.0, 6.0, 6.0, 5.7], "600 K": [5.2, 5.2, 5.2, 5.0], "900 K": [4.3, 4.3, 4.3, 4.0]}, "highest_power_factor_over_relaxation_time_1e10_W_per_m_K2_s": {"300 K": 2.7, "600 K": 3.0, "900 K": 2.7}, "doping_at_that_power_factor_per_cm3": {"300 K": 5e+20, "600 K": 1e+21, "900 K": 1e+21}, "seebeck_coefficient_at_that_power_factor_microvolt_per_K": {"300 K": 191, "600 K": 204, "900 K": 228}, "gap_of_these_bands_eV": 5.86}, "ground_state": {"method": "r²SCAN+rVV10", "program": "dft", "energy_above_hull_meV_per_atom": 127, "magnetic_order": "none"}, "notes_on_the_results": {"notes": ["The holes are so heavy that they may hop rather than move in bands, which the calculation assumes.", "The bands are r²SCAN's, corrected by a fit to HSE06's own levels at 46 k-points. Near the edges the fit misses a point that is left out of it by about 14 meV, on average.", "The bands have a gap of 5.86 eV, against a gap of 4.72 eV in r²SCAN with spin–orbit coupling.", "Within 0.3 eV of their top, the valence bands have maxima at the zone-boundary point k = (1, 0, 0) (one valley), at the zone-boundary point k = (1, 0, −0.5) (one valley, 0.05 eV lower), at the zone-boundary point k = (1, 0, 0) (one valley, 0.10 eV lower), at the zone-boundary point k = (0.5, 0.5, −0.5) (2 valleys, 0.11 eV lower) and further off at other points. Here k is in the reciprocal axes of the conventional cell. Near the conduction band's bottom the fit misses one of HSE06's own levels by 61 meV. Valleys with a barrier of under 15 meV between them count as one.", "The highest power factor is sought among the dopings of 10¹⁷ to 10²¹ per cm³ that give the coefficient the carriers' own sign, and leave the Fermi level within 0.5 eV of the gap. At 600 and 900 K it is still rising at one of those limits."]}, "run_times": {"this_property": ["r²SCAN single point, 2 runs (60 atoms): 13 s (18 k-points) and 18 s (60 k-points) on 16 vCPUs (AMD EPYC).", "r²SCAN single point with band energies, 2 runs (60 atoms, 18 k-points): 11 s (bands at 10 k-points) and 25 s (bands at 53 k-points) on 16 vCPUs (AMD EPYC).", "r²SCAN+SOC single point with band energies, 6 runs (60 atoms, 18 k-points): from 32 s (bands at 5 k-points) to 2.1 min (bands at 21 k-points) on 16 vCPUs, summing to 5.8 min.", "Gaussian-process model of a hybrid's correction to the bands, 4 runs: 1 to 2 s each on 4 vCPUs, summing to 6 s.", "HSE06+SOC single point with band energies, 7 runs (60 atoms, 9 k-points, bands at 6 k-points, light settings): 2.1 to 3.5 min each on 32 vCPUs (Intel Xeon), summing to 20 min.", "BoltzTraP2, band interpolation and Boltzmann transport (60 atoms, 24 bands, 60 irreducible k-points): 8 s on 4 vCPUs (Intel Xeon).", "BoltzTraP2, band interpolation and search for valleys (60 atoms, 24 bands, 60 irreducible k-points): 6 s on 4 vCPUs (Intel Xeon).", "Together these used 12 vCPU-hours."]}}